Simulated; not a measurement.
{"formula": "Rb3Cu2Br2Cl5", "space_group": "I4/mmm", "property": "orbital make-up of the electronic states", "method": {"name": "r²SCAN+U+rVV10 (U = 3 eV on Cu), with Löwdin's projections of the states", "program": "our DFT code", "known_error": "In our tests on eleven compounds of Cr to Ni, VASP's U, which acts on other orbitals than our DFT code's, gave the d states 1 to 9 points more of the valence edge, in one made the lowest empty state another band's, and moved the d states' centre up by up to 0.4 eV and the anion's p down by up to 0.6 in the five where those were compared, while another choice of orbitals often changes a share by 10 to 60% of itself."}, "notes": ["Our DFT code projects the states on free atoms' orbitals, made orthogonal by Löwdin's method, and our own script averages over energy, so counts and shares are approximate.", "A shell's centre is the mean energy of the middle 80% of its filled states, over all its element's atoms, and its marks are the means around their 10% and 90% points. Its count includes its share of the bonds, so a formally empty shell has one too.", "Energies are from the Fermi level, and states are counted down to −12 eV, or −17 for Rb 4p, Br 4p and Cl 3p. A shell may have gaps between its marks, so its centre is a mean and needn't be a level. Weight in a distant band can pull a mark far out, and the centre too.", "The U lowers the filled states of the shell that it acts on and raises the empty ones, so these figures depend on its size.", "Densities of states are of both spins, and are converged to about 5%, except beside narrow peaks and in dips. Those at the Fermi level are averaged over about 0.1 eV, so beside a steep edge they take in its tail.", "The empty d shell of Rb isn't projected on, though those of Ca, Sr and Ba are. So the other atoms' figures take in part of that weight, and can read up to about a fifth higher than they would beside one of those three.", "The rest of the states lies in shells that aren't named, such as most elements' outer s, or in no orbital, as between the atoms. Most metals' empty p shells aren't projected on, so their neighbours' counts and shares take in part of that weight.", "These states are calculated without spin–orbit coupling, which would split Br 4p and Rb 4p.", "The remaining notes are on the crystal's structure and ground state.", "r²SCAN+U+rVV10 can choose the wrong magnetic order, or give one to a crystal that really has none."], "caution": "The crystal's structure or ground state is in some doubt; see the notes after the results.", "structure": {"cell": {"a": 4.947, "c": 25.52}, "sites": [["Rb", "2a", 0, 0, 0], ["Rb", "4e", 0, 0, 0.1754], ["Cu", "4e", 0, 0, 0.4073], ["Br", "4e", 0, 0, 0.31], ["Cl", "2b", 0, 0, 0.5], ["Cl", "8g", 0, 0.5, 0.0904]], "relaxed_in": "r²SCAN+U+rVV10 (U = 3 eV on Cu)", "starting_structure": "a calculated one from the Alexandria database"}, "values": {"filled_shells": {"Rb 4p": {"electrons_per_atom": 6.0, "centre_eV": -9.29, "lower_mark_eV": -9.4, "upper_mark_eV": -9.0}, "Cu 3d": {"electrons_per_atom": 9.5, "centre_eV": -3.37, "lower_mark_eV": -4.5, "upper_mark_eV": -1.5}, "Br 4p": {"electrons_per_atom": 5.6, "centre_eV": -1.69, "lower_mark_eV": -3.4, "upper_mark_eV": -0.9}, "Cl 3p": {"electrons_per_atom": 5.6, "centre_eV": -2.22, "lower_mark_eV": -4.5, "upper_mark_eV": -0.9}}, "states_at_the_fermi_level_per_eV_per_atom": 0.15, "mean_states_per_eV_per_atom_in_ranges_from_the_fermi_level": {"−1.5 to 0 eV": 0.91, "−0.3 to 0 eV": 0.17, "0 to 0.3 eV": 0.14, "0 to 1.5 eV": 0.11}, "shares_at_the_fermi_level_percent": {"Cl 3p": 45, "Cu 3d": 42, "Br 4p": 10, "the rest": 4}, "states_at_the_fermi_level_per_eV_per_atom_of_its_element": {"Cu 3d": 0.37, "Br 4p": 0.088, "Cl 3p": 0.16}}, "ground_state": {"method": "r²SCAN+U+rVV10", "program": "our DFT code", "energy_above_hull_meV_per_atom": 32, "magnetic_order": "antiferromagnetic"}, "notes_on_the_results": {"notes": ["Within 1.5 eV of the Fermi level the density of states, per eV and atom and averaged over about 0.1 eV, is highest (1.94) at −1.10 eV. It stays above half of that from −2.28 to −0.78 eV, which reaches beyond those 1.5 eV. Within 1.5 eV of the Fermi level it is lowest (0.000) at the upper end of that range.", "The remaining notes are on the crystal's structure and ground state.", "The electrons with a U may settle in several states, and this is the lowest that a search found in this cell.", "The crystal comes out as a metal with its U, which suits insulators: a U favours moments, and an order of charges or orbitals that would open a gap can be missed."]}, "run_times": {"this_property": ["Our DFT code, r²SCAN+U+rVV10 single point with density of states (12 atoms, 8×8×8 k-mesh, 14×14×14 k-mesh for the density of states, spin-polarised): 3.2 min on 16 vCPUs (Intel Xeon)."]}}